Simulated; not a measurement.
{"series": "Capture at the levels of Sb_Ge–v_Ge in germanium", "what_changes": "the charge", "about": "These values are gathered from the members' own records, and the series may have further members that aren't given here. A pair of members is compared in the methods that have both. The methods disagree on it if two put it in opposite orders, each by more than any stated margin, and it's otherwise too close to tell if one is within that margin. Signs are counted likewise. A percentage is null where the mean size is within the margin. Agreement between methods doesn't show that they're right.", "quantities": [{"quantity": "the level above the valence band, in eV", "methods_and_checks": ["DFT, in supercells of 120 to 224 sites, with the screened hybrid HSE06, r²SCAN with 1/ε∞ of exact exchange (DD-r²SCAN), the middle-range hybrid HISS and plain r²SCAN. Each has its own band edges and its own curves, along the line between the two charges' minima. A small v is a vacancy. HSE06's levels passed their lab check, missing 55 measured ones, mostly in Si, Ge and GaN, by 0.13 eV on average (10% of the gap), while HISS's and r²SCAN's failed it. HSE06's differences within a host missed by 0.14 eV, nearly their own mean size, its only three in oxides were about 0.4 eV too shallow, and no gate oxide or silicon nitride was checked."], "members": [{"member": "(0/-1)", "note": "Its own record has further notes.", "HSE06": 0.18, "DD-r²SCAN": 0.16, "HISS": 0.31}, {"member": "(-1/-2)", "note": "Its own record has further notes.", "HSE06": 0.36, "DD-r²SCAN": 0.35}, {"member": "(-2/-3)", "note": "Its own record has further notes.", "HSE06": 0.55, "DD-r²SCAN": 0.54, "HISS": 0.75}]}, {"quantity": "the mean of the two charges' relaxation energies, in eV", "methods_and_checks": ["DFT, in supercells of 120 to 224 sites, with the screened hybrid HSE06, r²SCAN with 1/ε∞ of exact exchange (DD-r²SCAN), the middle-range hybrid HISS and plain r²SCAN. Each has its own band edges and its own curves, along the line between the two charges' minima. A small v is a vacancy. These missed their lab check: 20 in HSE06, mostly in GaN, were too large by 0.17 eV on average (53% of their mean), as an offset and not a factor, though changes within a host were good to 28%."], "members": [{"member": "(0/-1)", "note": "Its own record has further notes. HSE06's rests on an extended curve."}, {"member": "(-1/-2)", "note": "Its own record has further notes."}, {"member": "(-2/-3)", "note": "Its own record has further notes."}]}, {"quantity": "the classical barrier to capturing an electron, in eV, where the level is in the gap and the curves give one under 2.5", "methods_and_checks": ["DFT, in supercells of 120 to 224 sites, with the screened hybrid HSE06, r²SCAN with 1/ε∞ of exact exchange (DD-r²SCAN), the middle-range hybrid HISS and plain r²SCAN. Each has its own band edges and its own curves, along the line between the two charges' minima. A small v is a vacancy. These missed their lab check: half of 16 in HSE06 were 0.12 to 2.3 eV where the measured activation energy is under 0.09, so a high one doesn't show that the real capture is slow."], "members": [{"member": "(0/-1)", "note": "Its own record has further notes. HSE06's and DD-r²SCAN's rest on an extended curve."}, {"member": "(-1/-2)", "note": "Its own record has further notes. HSE06's is 0.6 to 2.0, by where the extension begins. HISS's rests on an extended curve. In HSE06 the carrier moves to other atoms on the way to the conduction band, and the curves follow it."}, {"member": "(-2/-3)", "note": "Its own record has further notes.", "HISS": 0.07}]}, {"quantity": "the classical barrier to capturing a hole, in eV, where the level is in the gap and the curves give one under 2.5", "methods_and_checks": ["DFT, in supercells of 120 to 224 sites, with the screened hybrid HSE06, r²SCAN with 1/ε∞ of exact exchange (DD-r²SCAN), the middle-range hybrid HISS and plain r²SCAN. Each has its own band edges and its own curves, along the line between the two charges' minima. A small v is a vacancy. These missed their lab check: half of 16 in HSE06 were 0.12 to 2.3 eV where the measured activation energy is under 0.09, so a high one doesn't show that the real capture is slow."], "members": [{"member": "(0/-1)", "note": "Its own record has further notes. HSE06's is not found, as the level stops moving. HISS's rests on an extended curve.", "HISS": 0.09}, {"member": "(-1/-2)", "note": "Its own record has further notes. HSE06's and HISS's rest on an extended curve."}, {"member": "(-2/-3)", "note": "Its own record has further notes. HSE06's and DD-r²SCAN's rest on an extended curve."}]}]}